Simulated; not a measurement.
{"formula": "TlIr(SO4)2", "space_group": "P-3", "property": "electric field gradients and quadrupole couplings", "method": {"name": "r²SCAN", "program": "dft", "known_error": "These runs use's own PAW data, which differ from the ground state's."}, "notes": ["The gradients are for atoms at rest. Vzz is the tensor's principal value of largest size. A coupling is the size of eQVzz/h, for the isotope's tabulated quadrupole moment Q (Stone, IAEA, INDC(NDS)-0833, 2021). A site's number counts its element's sites in the structure's order.", "Spin–orbit coupling is left out, which can move the gradients at and beside Tl and Ir. In our tests it moved some heavy elements' by next to nothing, and Bi's in Bi₂Se₃ by over half.", "We haven't compared a gradient at Tl with measurement, so the known error doesn't cover it.", "The remaining notes are on the crystal's structure and ground state.", "In our tests on compounds of Rh, Ir, Pd, Pt or Au with oxygen or a halogen, the gap in r²SCAN was typically 30 to 50% narrower than HSE06's, which may itself be too wide."], "values": {"sites": {"Tl": {"Vzz_1e21_V_per_m2": 6.25, "asymmetry": 0.0}, "Ir": {"Vzz_1e21_V_per_m2": -4.07, "asymmetry": 0.0, "Vzz_axis": "along c", "isotope": "191Ir", "quadrupole_coupling_size_MHz": 80.3, "highest_NQR_line_MHz": 40.1}, "S": {"Vzz_1e21_V_per_m2": -3.32, "asymmetry": 0.0, "isotope": "33S", "quadrupole_coupling_size_MHz": 5.57, "highest_NQR_line_MHz": 2.79}, "O1": {"Vzz_1e21_V_per_m2": 12.5, "asymmetry": 0.0, "isotope": "17O", "quadrupole_coupling_size_MHz": 7.71, "highest_NQR_line_MHz": 2.31}, "O2": {"Vzz_1e21_V_per_m2": 15.2, "asymmetry": 0.42, "isotope": "17O", "quadrupole_coupling_size_MHz": 9.44, "highest_NQR_line_MHz": 2.74}}}, "structure": {"cell": {"a": 4.744, "c": 8.579}, "sites": [["Tl", "1a", 0, 0, 0], ["Ir", "1b", 0, 0, 0.5], ["S", "2d", "1/3", "2/3", 0.2972], ["O", "2d", "1/3", "2/3", 0.1274], ["O", "6g", 0.0449, 0.3598, 0.3535]], "relaxed_in": "r²SCAN", "starting_structure": "a calculated one from the Open Quantum Materials Database"}, "ground_state": {"method": "r²SCAN", "program": "dft", "energy_above_hull_meV_per_atom": 0, "magnetic_order": "none"}, "notes_on_the_results": {"notes": ["By Löwdin's projections in the DFT code, Ir's d orbitals hold 7.24 electrons, and dxy + dx²−y² − (dxz + dyz)/2 − dz² is +0.08, with z along the axis of Vzz. These counts move charge from anions to cations, so they compare only between sites with like neighbours, and to about 0.03 electron. A positive imbalance makes Vzz more positive, but uneven p orbitals, which aren't counted, often outweigh it.", "The gradient at Ir is less sure than the known error says."]}, "run_times": {"this_property": ["r²SCAN single point with electric field gradients (12 atoms, 288 k-points): 34 s on 4 vCPUs (Intel Xeon).", "r²SCAN single point (12 atoms, 288 k-points): 27 s on 4 vCPUs (Intel Xeon).", "Together these used 4.1 vCPU-minutes."]}}